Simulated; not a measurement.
{"material": "amorphous Y₀.₇Nb₀.₃O₁.₈ on 4H-SiC", "family": "amorphous insulators on GaN and silicon carbide", "design": {"channel": "4H-SiC", "host": "Y", "guest": "Nb", "share": 0.3, "nitrogen": 0}, "what": "one periodic stack of amorphous Y₀.₇Nb₀.₃O₁.₈ and 4H-SiC(0001), with two interfaces", "formula": "Nb10Y24C120H24O73Si120", "method": "Quenched from the melt with the learned potential PET-MAD, and partly relaxed in r²SCAN with the channel's inner planes held. The barriers use this stack's line-up, HSE06 edges for the channel, and dielectric-dependent PBE0 edges for the vibrating glass. The channel is two mirrored halves, whose backs are capped with hydrogen and face each other across a gap.", "check_against_measurements": {"summary": "Barriers for holes were compared with 18 photoemission values from three groups, mostly of simple oxides on GaN. A change of insulator within one group's values was 0.63 eV off, against 1.03 eV for predicting no change, but among the metal oxides alone it was hardly better than predicting no change. Barriers for electrons failed the same check (1.6 eV off, no better than no change), and oxynitrides, the interface's own dipole and the other properties are unchecked.", "properties": {"barrier for holes": {"bar": "missed, with an error in a change of 0.63 eV, where 0.5 was allowed and predicting no change gives 1.03", "least_change_taken_as_resolved": "0.65 eV"}}, "failed": {"barrier for electrons": "an error in a change of 1.63 eV, against a bar of 0.50 and 1.60 for predicting no change"}}, "known_limit": "Against 12 measured cases on GaN and SiC, ten of this method's conduction edges were within about 0.8 eV, as often high as low. MgO's was about 3 eV too low, and that of an oxide of Al and Ti 1.5 eV too high. So a change in the barrier for electrons between insulators was no better than predicting none.", "caveats": ["By our own rule, a cell is partly crystallised if its cations' strongest Bragg peak is over half a perfect crystal's. Glassy ones have 0.15 to 0.4 of it, and some lie between.", "The hybrid's gaps of these glasses can miss those of real films by about 2 eV either way. Silica's is 9.9 eV against a measured 8.9 (Afanas'ev and Stesmans, 2000), and MgO's barriers on GaN are 2.3 eV for holes and 0.1 for electrons, against a measured 1.2 and 2.8 (Supardan and colleagues, 2019)."], "quench_ps": 13.8, "partly_crystallised": false, "strongest_bragg_peak_of_the_cations": 0.225, "barriers_ev": {"electrons": 0.056, "holes": 2.225}, "r2scan_gap_at_one_k_point_ev": 1.773, "largest_force_left_ev_angstrom": 0.439, "structure_from_learned_potential": {"lattice_angstrom": [[9.228, 5.328, 0.0], [-9.228, 5.328, 0.0], [0.0, 0.0, 45.059]], "sites_fractional": [["Si", 0.0028, 0.5046, 0.6108], ["Si", 0.1675, 0.8363, 0.6078], ["Si", 0.9999, 0.9999, 0.6087], ["Si", 0.1657, 0.3364, 0.6097], ["Si", 0.3338, 0.668, 0.6076], ["Si", 0.3385, 0.1737, 0.6093], ["Si", 0.504, 0.5019, 0.6061], ["Si", 0.6662, 0.835, 0.6071], ["Si", 0.4982, 0.0026, 0.6083], ["Si", 0.6658, 0.3342, 0.6089], ["Si", 0.8348, 0.6696, 0.6063], ["Si", 0.835, 0.1722, 0.6105], ["C", 0.1674, 0.6686, 0.5948], ["C", 0.3325, 0.004, 0.5946], ["C", 0.1674, 0.1685, 0.5957], ["C", 0.334, 0.5011, 0.5943], ["C", 0.4993, 0.8348, 0.5939], ["C", 0.5023, 0.3352, 0.5935], ["C", 0.6687, 0.6701, 0.593], ["C", 0.8347, 0.0038, 0.5954], ["C", 0.6683, 0.1691, 0.5948], ["C", 0.8349, 0.5011, 0.5954], ["C", 0.0017, 0.8363, 0.5937], ["C", 0.0002, 0.3375, 0.5955], ["Si", 0.1665, 0.6665, 0.5526], ["Si", 0.333, 0.0009, 0.5526], ["Si", 0.1667, 0.1669, 0.5531], ["Si", 0.3329, 0.4998, 0.5524], ["Si", 0.4997, 0.8335, 0.5522], ["Si", 0.5002, 0.333, 0.5521], ["Si", 0.667, 0.6673, 0.5516], ["Si", 0.8337, 0.0012, 0.5528], ["Si", 0.6673, 0.1673, 0.5529], ["Si", 0.8337, 0.4995, 0.5529], ["Si", 0.0006, 0.8343, 0.552], ["Si", 0.9996, 0.3341, 0.5532], ["C", 0.1667, 0.5, 0.5385], ["C", 0.3333, 0.8333, 0.5385], ["C", 0.1667, 1.0, 0.5385], ["C", 0.3333, 0.3333, 0.5385], ["C", 0.5, 0.6667, 0.5385], ["C", 0.5, 0.1667, 0.5385], ["C", 0.6667, 0.5, 0.5385], ["C", 0.8333, 0.8333, 0.5385], ["C", 0.6667, 1.0, 0.5385], ["C", 0.8333, 0.3333, 0.5385], ["C", 0.0, 0.6667, 0.5385], ["C", 0.0, 0.1667, 0.5385], ["Si", 0.1667, 0.5, 0.4964], ["Si", 0.3333, 0.8333, 0.4964], ["Si", 0.1667, 1.0, 0.4964], ["Si", 0.3333, 0.3333, 0.4964], ["Si", 0.5, 0.6667, 0.4964], ["Si", 0.5, 0.1667, 0.4964], ["Si", 0.6667, 0.5, 0.4964], ["Si", 0.8333, 0.8333, 0.4964], ["Si", 0.6667, 1.0, 0.4964], ["Si", 0.8333, 0.3333, 0.4964], ["Si", 0.0, 0.6667, 0.4964], ["Si", 0.0, 0.1667, 0.4964], ["C", 0.1667, 0.6667, 0.4824], ["C", 0.3333, 0.0, 0.4824], ["C", 0.1667, 0.1667, 0.4824], ["C", 0.3333, 0.5, 0.4824], ["C", 0.5, 0.8333, 0.4824], ["C", 0.5, 0.3333, 0.4824], ["C", 0.6667, 0.6667, 0.4824], ["C", 0.8333, 0.0, 0.4824], ["C", 0.6667, 0.1667, 0.4824], ["C", 0.8333, 0.5, 0.4824], ["C", 0.0, 0.8333, 0.4824], ["C", 0.0, 0.3333, 0.4824], ["Si", 0.1667, 0.6667, 0.4405], ["Si", 0.3333, 0.0, 0.4405], ["Si", 0.1667, 0.1667, 0.4405], ["Si", 0.3333, 0.5, 0.4405], ["Si", 0.5, 0.8333, 0.4405], ["Si", 0.5, 0.3333, 0.4405], ["Si", 0.6667, 0.6667, 0.4405], ["Si", 0.8333, 0.0, 0.4405], ["Si", 0.6667, 0.1667, 0.4405], ["Si", 0.8333, 0.5, 0.4405], ["Si", 0.0, 0.8333, 0.4405], ["Si", 0.0, 0.3333, 0.4405], ["C", 1.0, 0.5, 0.4267], ["C", 0.1667, 0.8333, 0.4267], ["C", 0.0, 0.0, 0.4267], ["C", 0.1667, 0.3333, 0.4267], ["C", 0.3333, 0.6667, 0.4267], ["C", 0.3333, 0.1667, 0.4267], ["C", 0.5, 0.5, 0.4267], ["C", 0.6667, 0.8333, 0.4267], ["C", 0.5, 1.0, 0.4267], ["C", 0.6667, 0.3333, 0.4267], ["C", 0.8333, 0.6667, 0.4267], ["C", 0.8333, 0.1667, 0.4267], ["Si", 1.0, 0.5, 0.3847], ["Si", 0.1667, 0.8333, 0.3847], ["Si", 0.0, 0.0, 0.3847], ["Si", 0.1667, 0.3333, 0.3847], ["Si", 0.3333, 0.6667, 0.3847], ["Si", 0.3333, 0.1667, 0.3847], ["Si", 0.5, 0.5, 0.3847], ["Si", 0.6667, 0.8333, 0.3847], ["Si", 0.5, 1.0, 0.3847], ["Si", 0.6667, 0.3333, 0.3847], ["Si", 0.8333, 0.6667, 0.3847], ["Si", 0.8333, 0.1667, 0.3847], ["C", 0.1667, 0.6667, 0.3707], ["C", 0.3333, 0.0, 0.3707], ["C", 0.1667, 0.1667, 0.3707], ["C", 0.3333, 0.5, 0.3707], ["C", 0.5, 0.8333, 0.3707], ["C", 0.5, 0.3333, 0.3707], ["C", 0.6667, 0.6667, 0.3707], ["C", 0.8333, 0.0, 0.3707], ["C", 0.6667, 0.1667, 0.3707], ["C", 0.8333, 0.5, 0.3707], ["C", 0.0, 0.8333, 0.3707], ["C", 0.0, 0.3333, 0.3707], ["H", 0.1667, 0.6667, 0.3469], ["H", 0.3333, 0.0, 0.3469], ["H", 0.1667, 0.1667, 0.3469], ["H", 0.3333, 0.5, 0.3469], ["H", 0.5, 0.8333, 0.3469], ["H", 0.5, 0.3333, 0.3469], ["H", 0.6667, 0.6667, 0.3469], ["H", 0.8333, 0.0, 0.3469], ["H", 0.6667, 0.1667, 0.3469], ["H", 0.8333, 0.5, 0.3469], ["H", 0.0, 0.8333, 0.3469], ["H", 0.0, 0.3333, 0.3469], ["Si", 0.0033, 0.5012, 0.999], ["Si", 0.1678, 0.8356, 0.001], ["Si", 0.0009, 0.0011, 0.9982], ["Si", 0.1663, 0.3343, 0.0003], ["Si", 0.3372, 0.6742, 0.9996], ["Si", 0.3329, 0.1647, 0.0019], ["Si", 0.4965, 0.4976, 0.0003], ["Si", 0.6644, 0.8357, 0.9984], ["Si", 0.5011, 0.0037, 0.9991], ["Si", 0.6614, 0.3349, 0.0008], ["Si", 0.8324, 0.668, 0.9993], ["Si", 0.8333, 0.17, 0.9981], ["C", 0.168, 0.6688, 0.0135], ["C", 0.3338, 0.0002, 0.0147], ["C", 0.1657, 0.1663, 0.0136], ["C", 0.3329, 0.5032, 0.0134], ["C", 0.5019, 0.8376, 0.014], ["C", 0.4964, 0.3332, 0.0151], ["C", 0.6644, 0.6669, 0.0128], ["C", 0.834, 0.0015, 0.0122], ["C", 0.6674, 0.1701, 0.0132], ["C", 0.8337, 0.5011, 0.013], ["C", 0.9993, 0.8348, 0.0133], ["C", 0.0001, 0.3341, 0.0137], ["Si", 0.167, 0.6669, 0.0557], ["Si", 0.3337, 0.9998, 0.0563], ["Si", 0.1658, 0.1662, 0.0558], ["Si", 0.3333, 0.5008, 0.0557], ["Si", 0.5006, 0.8342, 0.0556], ["Si", 0.4995, 0.3334, 0.0565], ["Si", 0.6662, 0.6669, 0.0553], ["Si", 0.8335, 0.0003, 0.0549], ["Si", 0.6671, 0.1671, 0.0554], ["Si", 0.8336, 0.5001, 0.0554], ["Si", 0.9996, 0.8337, 0.0556], ["Si", 0.9996, 0.3333, 0.0556], ["C", 0.1667, 0.5, 0.0697], ["C", 0.3333, 0.8333, 0.0697], ["C", 0.1667, 1.0, 0.0697], ["C", 0.3333, 0.3333, 0.0697], ["C", 0.5, 0.6667, 0.0697], ["C", 0.5, 0.1667, 0.0697], ["C", 0.6667, 0.5, 0.0697], ["C", 0.8333, 0.8333, 0.0697], ["C", 0.6667, 1.0, 0.0697], ["C", 0.8333, 0.3333, 0.0697], ["C", 0.0, 0.6667, 0.0697], ["C", 0.0, 0.1667, 0.0697], ["Si", 0.1667, 0.5, 0.1118], ["Si", 0.3333, 0.8333, 0.1118], ["Si", 0.1667, 1.0, 0.1118], ["Si", 0.3333, 0.3333, 0.1118], ["Si", 0.5, 0.6667, 0.1118], ["Si", 0.5, 0.1667, 0.1118], ["Si", 0.6667, 0.5, 0.1118], ["Si", 0.8333, 0.8333, 0.1118], ["Si", 0.6667, 1.0, 0.1118], ["Si", 0.8333, 0.3333, 0.1118], ["Si", 0.0, 0.6667, 0.1118], ["Si", 0.0, 0.1667, 0.1118], ["C", 0.1667, 0.6667, 0.1258], ["C", 0.3333, 0.0, 0.1258], ["C", 0.1667, 0.1667, 0.1258], ["C", 0.3333, 0.5, 0.1258], ["C", 0.5, 0.8333, 0.1258], ["C", 0.5, 0.3333, 0.1258], ["C", 0.6667, 0.6667, 0.1258], ["C", 0.8333, 0.0, 0.1258], ["C", 0.6667, 0.1667, 0.1258], ["C", 0.8333, 0.5, 0.1258], ["C", 0.0, 0.8333, 0.1258], ["C", 0.0, 0.3333, 0.1258], ["Si", 0.1667, 0.6667, 0.1677], ["Si", 0.3333, 0.0, 0.1677], ["Si", 0.1667, 0.1667, 0.1677], ["Si", 0.3333, 0.5, 0.1677], ["Si", 0.5, 0.8333, 0.1677], ["Si", 0.5, 0.3333, 0.1677], ["Si", 0.6667, 0.6667, 0.1677], ["Si", 0.8333, 0.0, 0.1677], ["Si", 0.6667, 0.1667, 0.1677], ["Si", 0.8333, 0.5, 0.1677], ["Si", 0.0, 0.8333, 0.1677], ["Si", 0.0, 0.3333, 0.1677], ["C", 1.0, 0.5, 0.1815], ["C", 0.1667, 0.8333, 0.1815], ["C", 0.0, 0.0, 0.1815], ["C", 0.1667, 0.3333, 0.1815], ["C", 0.3333, 0.6667, 0.1815], ["C", 0.3333, 0.1667, 0.1815], ["C", 0.5, 0.5, 0.1815], ["C", 0.6667, 0.8333, 0.1815], ["C", 0.5, 1.0, 0.1815], ["C", 0.6667, 0.3333, 0.1815], ["C", 0.8333, 0.6667, 0.1815], ["C", 0.8333, 0.1667, 0.1815], ["Si", 1.0, 0.5, 0.2235], ["Si", 0.1667, 0.8333, 0.2235], ["Si", 0.0, 0.0, 0.2235], ["Si", 0.1667, 0.3333, 0.2235], ["Si", 0.3333, 0.6667, 0.2235], ["Si", 0.3333, 0.1667, 0.2235], ["Si", 0.5, 0.5, 0.2235], ["Si", 0.6667, 0.8333, 0.2235], ["Si", 0.5, 1.0, 0.2235], ["Si", 0.6667, 0.3333, 0.2235], ["Si", 0.8333, 0.6667, 0.2235], ["Si", 0.8333, 0.1667, 0.2235], ["C", 0.1667, 0.6667, 0.2375], ["C", 0.3333, 0.0, 0.2375], ["C", 0.1667, 0.1667, 0.2375], ["C", 0.3333, 0.5, 0.2375], ["C", 0.5, 0.8333, 0.2375], ["C", 0.5, 0.3333, 0.2375], ["C", 0.6667, 0.6667, 0.2375], ["C", 0.8333, 0.0, 0.2375], ["C", 0.6667, 0.1667, 0.2375], ["C", 0.8333, 0.5, 0.2375], ["C", 0.0, 0.8333, 0.2375], ["C", 0.0, 0.3333, 0.2375], ["H", 0.1667, 0.6667, 0.2613], ["H", 0.3333, 0.0, 0.2613], ["H", 0.1667, 0.1667, 0.2613], ["H", 0.3333, 0.5, 0.2613], ["H", 0.5, 0.8333, 0.2613], ["H", 0.5, 0.3333, 0.2613], ["H", 0.6667, 0.6667, 0.2613], ["H", 0.8333, 0.0, 0.2613], ["H", 0.6667, 0.1667, 0.2613], ["H", 0.8333, 0.5, 0.2613], ["H", 0.0, 0.8333, 0.2613], ["H", 0.0, 0.3333, 0.2613], ["O", 0.2659, 0.1726, 0.9151], ["Y", 0.6474, 0.8481, 0.7869], ["Nb", 0.7008, 0.3977, 0.8728], ["Y", 0.1724, 0.1869, 0.6759], ["O", 0.2373, 0.6154, 0.7693], ["Y", 0.9456, 0.0801, 0.7408], ["O", 0.478, 0.4745, 0.9633], ["O", 0.9216, 0.4938, 0.8915], ["O", 0.2854, 0.9199, 0.8146], ["O", 0.753, 0.9901, 0.8338], ["O", 0.8254, 0.8495, 0.7606], ["O", 0.8973, 0.015, 0.896], ["O", 0.4229, 0.7749, 0.8108], ["O", 0.835, 0.1752, 0.6471], ["Y", 0.987, 0.5226, 0.7671], ["O", 0.6224, 0.2596, 0.793], ["O", 0.6558, 0.8269, 0.6436], ["O", 0.6531, 0.3327, 0.6452], ["O", 0.9969, 0.9878, 0.6461], ["Y", 0.6376, 0.4856, 0.8089], ["O", 0.5135, 0.7933, 0.6941], ["O", 0.3083, 0.5054, 0.8481], ["O", 0.7604, 0.6046, 0.902], ["O", 0.1307, 0.7797, 0.7645], ["Nb", 0.3291, 0.8304, 0.781], ["O", 0.0322, 0.974, 0.7037], ["Y", 0.9497, 0.3297, 0.6907], ["Y", 0.3512, 0.5317, 0.8002], ["O", 0.8093, 0.5419, 0.8417], ["O", 0.065, 0.198, 0.8456], ["O", 0.0125, 0.0046, 0.9606], ["O", 0.4975, 0.0062, 0.9635], ["Nb", 0.9124, 0.8155, 0.6752], ["O", 0.841, 0.1765, 0.962], ["O", 0.0085, 0.5034, 0.9631], ["O", 0.862, 0.3632, 0.7346], ["Y", 0.2222, 0.9774, 0.7284], ["Y", 0.4993, 0.7332, 0.8601], ["O", 0.1339, 0.3556, 0.901], ["O", 0.4908, 0.8665, 0.7559], ["O", 0.3543, 0.1962, 0.6456], ["Y", 0.7892, 0.2234, 0.8153], ["O", 0.1575, 0.7429, 0.8601], ["Nb", 0.9161, 0.0204, 0.8547], ["Nb", 0.5248, 0.273, 0.6801], ["O", 0.1685, 0.3324, 0.9639], ["O", 0.1599, 0.3361, 0.6455], ["Y", 0.9464, 0.712, 0.8723], ["O", 0.6024, 0.3074, 0.9113], ["Y", 0.8357, 0.4925, 0.9375], ["Y", 0.1226, 0.5115, 0.8705], ["Y", 0.3634, 0.6524, 0.7277], ["O", 0.158, 0.8245, 0.6443], ["Y", 0.6465, 0.0048, 0.6738], ["Y", 0.358, 0.1464, 0.7981], ["Nb", 0.3143, 0.9362, 0.8607], ["O", 0.6575, 0.8353, 0.9621], ["Y", 0.6572, 0.1552, 0.7454], ["O", 0.9845, 0.702, 0.6949], ["Nb", 0.145, 0.6945, 0.6772], ["O", 0.3151, 0.6633, 0.8982], ["O", 0.0272, 0.8669, 0.911], ["O", 0.2817, 0.8355, 0.7017], ["O", 0.3945, 0.0308, 0.7615], ["O", 0.1353, 0.0493, 0.7695], ["O", 0.3019, 0.1046, 0.852], ["O", 0.5851, 0.156, 0.6979], ["O", 0.3422, 0.1781, 0.7026], ["O", 0.4059, 0.5166, 0.6966], ["O", 0.8418, 0.6879, 0.6424], ["Nb", 0.4888, 0.6469, 0.6668], ["O", 0.3154, 0.9478, 0.9071], ["O", 0.5171, 0.5136, 0.6423], ["O", 0.7205, 0.2485, 0.8595], ["O", 0.6096, 0.7969, 0.9018], ["O", 0.594, 0.6658, 0.8202], ["O", 0.0157, 0.5192, 0.6475], ["O", 0.8204, 0.5976, 0.7742], ["O", 0.7842, 0.0931, 0.7754], ["O", 0.8305, 0.6689, 0.9629], ["O", 0.958, 0.8797, 0.8387], ["O", 0.7882, 0.0937, 0.7125], ["O", 0.4372, 0.4351, 0.9086], ["Y", 0.2988, 0.305, 0.869], ["Y", 0.6928, 0.6189, 0.7358], ["O", 0.3991, 0.3613, 0.7994], ["O", 0.083, 0.2579, 0.7109], ["O", 0.1439, 0.5497, 0.7015], ["O", 0.3362, 0.6624, 0.6452], ["Y", 0.0004, 0.1823, 0.9331], ["Nb", 0.1916, 0.9782, 0.933], ["Nb", 0.4639, 0.3178, 0.936], ["O", 0.1731, 0.8524, 0.9643], ["O", 0.9855, 0.4208, 0.8087], ["O", 0.6395, 0.3451, 0.9646], ["O", 0.5172, 0.6213, 0.7591], ["Y", 0.7808, 0.7948, 0.9278], ["O", 0.4923, 0.0029, 0.6436], ["O", 0.484, 0.9397, 0.8626], ["O", 0.5345, 0.3781, 0.8544], ["Y", 0.4751, 0.8616, 0.9289], ["Y", 0.9856, 0.837, 0.7889], ["Y", 0.3047, 0.5106, 0.9325], ["O", 0.3476, 0.6862, 0.9632], ["O", 0.336, 0.1577, 0.9648], ["O", 0.6193, 0.4315, 0.7038], ["O", 0.7388, 0.7462, 0.6938]]}, "structure_after_r2scan": {"lattice_angstrom": [[9.228, 5.328, 0.0], [-9.228, 5.328, 0.0], [0.0, 0.0, 45.059]], "sites_fractional": [["Si", 0.0001, 0.5005, 0.6106], ["Si", 0.162, 0.8335, 0.6091], ["Si", 0.0001, 0.0003, 0.6088], ["Si", 0.1626, 0.333, 0.61], ["Si", 0.329, 0.6685, 0.6065], ["Si", 0.3395, 0.1715, 0.6097], ["Si", 0.5046, 0.499, 0.6054], ["Si", 0.6604, 0.8282, 0.6069], ["Si", 0.4968, 0.0005, 0.6082], ["Si", 0.6668, 0.3324, 0.6083], ["Si", 0.8327, 0.6693, 0.6074], ["Si", 0.8297, 0.1653, 0.6104], ["C", 0.1631, 0.6672, 0.5947], ["C", 0.3296, 0.0004, 0.5952], ["C", 0.1681, 0.1684, 0.5959], ["C", 0.333, 0.5005, 0.5952], ["C", 0.4965, 0.8331, 0.5935], ["C", 0.5018, 0.3327, 0.5934], ["C", 0.6672, 0.6669, 0.5927], ["C", 0.8313, 0.9987, 0.5957], ["C", 0.6662, 0.1664, 0.5944], ["C", 0.8342, 0.5014, 0.5957], ["C", 0.9993, 0.8351, 0.5939], ["C", 0.9971, 0.3331, 0.5957], ["Si", 0.1657, 0.6668, 0.5525], ["Si", 0.3321, 0.0001, 0.5529], ["Si", 0.167, 0.1667, 0.5532], ["Si", 0.3329, 0.4998, 0.5525], ["Si", 0.4992, 0.8334, 0.552], ["Si", 0.5002, 0.3325, 0.552], ["Si", 0.6672, 0.6669, 0.5515], ["Si", 0.8331, 1.0, 0.553], ["Si", 0.6669, 0.1667, 0.5527], ["Si", 0.8338, 0.4999, 0.5529], ["Si", 0.0002, 0.834, 0.5523], ["Si", 0.9989, 0.3331, 0.5532], ["C", 0.1667, 0.5, 0.5385], ["C", 0.3333, 0.8333, 0.5385], ["C", 0.1667, 1.0, 0.5385], ["C", 0.3333, 0.3333, 0.5385], ["C", 0.5, 0.6667, 0.5385], ["C", 0.5, 0.1667, 0.5385], ["C", 0.6667, 0.5, 0.5385], ["C", 0.8333, 0.8333, 0.5385], ["C", 0.6667, 1.0, 0.5385], ["C", 0.8333, 0.3333, 0.5385], ["C", 0.0, 0.6667, 0.5385], ["C", 0.0, 0.1667, 0.5385], ["Si", 0.1667, 0.5, 0.4964], ["Si", 0.3333, 0.8333, 0.4964], ["Si", 0.1667, 1.0, 0.4964], ["Si", 0.3333, 0.3333, 0.4964], ["Si", 0.5, 0.6667, 0.4964], ["Si", 0.5, 0.1667, 0.4964], ["Si", 0.6667, 0.5, 0.4964], ["Si", 0.8333, 0.8333, 0.4964], ["Si", 0.6667, 1.0, 0.4964], ["Si", 0.8333, 0.3333, 0.4964], ["Si", 0.0, 0.6667, 0.4964], ["Si", 0.0, 0.1667, 0.4964], ["C", 0.1667, 0.6667, 0.4824], ["C", 0.3333, 0.0, 0.4824], ["C", 0.1667, 0.1667, 0.4824], ["C", 0.3333, 0.5, 0.4824], ["C", 0.5, 0.8333, 0.4824], ["C", 0.5, 0.3333, 0.4824], ["C", 0.6667, 0.6667, 0.4824], ["C", 0.8333, 0.0, 0.4824], ["C", 0.6667, 0.1667, 0.4824], ["C", 0.8333, 0.5, 0.4824], ["C", 0.0, 0.8333, 0.4824], ["C", 0.0, 0.3333, 0.4824], ["Si", 0.1667, 0.6667, 0.4405], ["Si", 0.3333, 0.0, 0.4405], ["Si", 0.1667, 0.1667, 0.4405], ["Si", 0.3333, 0.5, 0.4405], ["Si", 0.5, 0.8333, 0.4405], ["Si", 0.5, 0.3333, 0.4405], ["Si", 0.6667, 0.6667, 0.4405], ["Si", 0.8333, 0.0, 0.4405], ["Si", 0.6667, 0.1667, 0.4405], ["Si", 0.8333, 0.5, 0.4405], ["Si", 0.0, 0.8333, 0.4405], ["Si", 0.0, 0.3333, 0.4405], ["C", 1.0, 0.5, 0.4267], ["C", 0.1667, 0.8333, 0.4267], ["C", 0.0, 0.0, 0.4267], ["C", 0.1667, 0.3333, 0.4267], ["C", 0.3333, 0.6667, 0.4267], ["C", 0.3333, 0.1667, 0.4267], ["C", 0.5, 0.5, 0.4267], ["C", 0.6667, 0.8333, 0.4267], ["C", 0.5, 1.0, 0.4267], ["C", 0.6667, 0.3333, 0.4267], ["C", 0.8333, 0.6667, 0.4267], ["C", 0.8333, 0.1667, 0.4267], ["Si", 1.0, 0.5, 0.3847], ["Si", 0.1667, 0.8333, 0.3847], ["Si", 0.0, 0.0, 0.3847], ["Si", 0.1667, 0.3333, 0.3847], ["Si", 0.3333, 0.6667, 0.3847], ["Si", 0.3333, 0.1667, 0.3847], ["Si", 0.5, 0.5, 0.3847], ["Si", 0.6667, 0.8333, 0.3847], ["Si", 0.5, 1.0, 0.3847], ["Si", 0.6667, 0.3333, 0.3847], ["Si", 0.8333, 0.6667, 0.3847], ["Si", 0.8333, 0.1667, 0.3847], ["C", 0.1667, 0.6667, 0.3707], ["C", 0.3333, 0.0, 0.3707], ["C", 0.1667, 0.1667, 0.3707], ["C", 0.3333, 0.5, 0.3707], ["C", 0.5, 0.8333, 0.3707], ["C", 0.5, 0.3333, 0.3707], ["C", 0.6667, 0.6667, 0.3707], ["C", 0.8333, 0.0, 0.3707], ["C", 0.6667, 0.1667, 0.3707], ["C", 0.8333, 0.5, 0.3707], ["C", 0.0, 0.8333, 0.3707], ["C", 0.0, 0.3333, 0.3707], ["H", 0.1667, 0.6667, 0.3469], ["H", 0.3333, 0.0, 0.3469], ["H", 0.1667, 0.1667, 0.3469], ["H", 0.3333, 0.5, 0.3469], ["H", 0.5, 0.8333, 0.3469], ["H", 0.5, 0.3333, 0.3469], ["H", 0.6667, 0.6667, 0.3469], ["H", 0.8333, 0.0, 0.3469], ["H", 0.6667, 0.1667, 0.3469], ["H", 0.8333, 0.5, 0.3469], ["H", 0.0, 0.8333, 0.3469], ["H", 0.0, 0.3333, 0.3469], ["Si", 0.0062, 0.4992, 0.0], ["Si", 0.1678, 0.834, 0.0007], ["Si", 0.9989, 0.9998, 0.9985], ["Si", 0.1659, 0.3308, 0.0006], ["Si", 0.3376, 0.6689, 0.9993], ["Si", 0.3349, 0.1648, 0.0006], ["Si", 0.4991, 0.4941, 0.0001], ["Si", 0.6675, 0.8331, 0.9991], ["Si", 0.4964, 0.9996, 0.9981], ["Si", 0.6664, 0.3346, 0.001], ["Si", 0.8347, 0.6666, 0.0004], ["Si", 0.8323, 0.1667, 0.9983], ["C", 0.1704, 0.6682, 0.0136], ["C", 0.3336, 0.9997, 0.0143], ["C", 0.1674, 0.1644, 0.0133], ["C", 0.3342, 0.4996, 0.0133], ["C", 0.5021, 0.8358, 0.0131], ["C", 0.4993, 0.331, 0.0147], ["C", 0.6653, 0.6642, 0.0131], ["C", 0.8334, 0.0, 0.0131], ["C", 0.6651, 0.1659, 0.0125], ["C", 0.8362, 0.4999, 0.0137], ["C", 0.0005, 0.8343, 0.0135], ["C", 0.9999, 0.3308, 0.0141], ["Si", 0.1676, 0.667, 0.0557], ["Si", 0.3336, 0.9999, 0.056], ["Si", 0.1663, 0.1656, 0.0556], ["Si", 0.3336, 0.5002, 0.0556], ["Si", 0.5005, 0.8342, 0.0553], ["Si", 0.4996, 0.3328, 0.0563], ["Si", 0.666, 0.6661, 0.0555], ["Si", 0.8334, 0.0001, 0.0552], ["Si", 0.6662, 0.1659, 0.0552], ["Si", 0.834, 0.4999, 0.0558], ["Si", 0.0, 0.8339, 0.0556], ["Si", 0.9995, 0.3325, 0.0557], ["C", 0.1667, 0.5, 0.0697], ["C", 0.3333, 0.8333, 0.0697], ["C", 0.1667, 1.0, 0.0697], ["C", 0.3333, 0.3333, 0.0697], ["C", 0.5, 0.6667, 0.0697], ["C", 0.5, 0.1667, 0.0697], ["C", 0.6667, 0.5, 0.0697], ["C", 0.8333, 0.8333, 0.0697], ["C", 0.6667, 1.0, 0.0697], ["C", 0.8333, 0.3333, 0.0697], ["C", 0.0, 0.6667, 0.0697], ["C", 0.0, 0.1667, 0.0697], ["Si", 0.1667, 0.5, 0.1118], ["Si", 0.3333, 0.8333, 0.1118], ["Si", 0.1667, 1.0, 0.1118], ["Si", 0.3333, 0.3333, 0.1118], ["Si", 0.5, 0.6667, 0.1118], ["Si", 0.5, 0.1667, 0.1118], ["Si", 0.6667, 0.5, 0.1118], ["Si", 0.8333, 0.8333, 0.1118], ["Si", 0.6667, 1.0, 0.1118], ["Si", 0.8333, 0.3333, 0.1118], ["Si", 0.0, 0.6667, 0.1118], ["Si", 0.0, 0.1667, 0.1118], ["C", 0.1667, 0.6667, 0.1258], ["C", 0.3333, 0.0, 0.1258], ["C", 0.1667, 0.1667, 0.1258], ["C", 0.3333, 0.5, 0.1258], ["C", 0.5, 0.8333, 0.1258], ["C", 0.5, 0.3333, 0.1258], ["C", 0.6667, 0.6667, 0.1258], ["C", 0.8333, 0.0, 0.1258], ["C", 0.6667, 0.1667, 0.1258], ["C", 0.8333, 0.5, 0.1258], ["C", 0.0, 0.8333, 0.1258], ["C", 0.0, 0.3333, 0.1258], ["Si", 0.1667, 0.6667, 0.1677], ["Si", 0.3333, 0.0, 0.1677], ["Si", 0.1667, 0.1667, 0.1677], ["Si", 0.3333, 0.5, 0.1677], ["Si", 0.5, 0.8333, 0.1677], ["Si", 0.5, 0.3333, 0.1677], ["Si", 0.6667, 0.6667, 0.1677], ["Si", 0.8333, 0.0, 0.1677], ["Si", 0.6667, 0.1667, 0.1677], ["Si", 0.8333, 0.5, 0.1677], ["Si", 0.0, 0.8333, 0.1677], ["Si", 0.0, 0.3333, 0.1677], ["C", 1.0, 0.5, 0.1815], ["C", 0.1667, 0.8333, 0.1815], ["C", 0.0, 0.0, 0.1815], ["C", 0.1667, 0.3333, 0.1815], ["C", 0.3333, 0.6667, 0.1815], ["C", 0.3333, 0.1667, 0.1815], ["C", 0.5, 0.5, 0.1815], ["C", 0.6667, 0.8333, 0.1815], ["C", 0.5, 1.0, 0.1815], ["C", 0.6667, 0.3333, 0.1815], ["C", 0.8333, 0.6667, 0.1815], ["C", 0.8333, 0.1667, 0.1815], ["Si", 1.0, 0.5, 0.2235], ["Si", 0.1667, 0.8333, 0.2235], ["Si", 0.0, 0.0, 0.2235], ["Si", 0.1667, 0.3333, 0.2235], ["Si", 0.3333, 0.6667, 0.2235], ["Si", 0.3333, 0.1667, 0.2235], ["Si", 0.5, 0.5, 0.2235], ["Si", 0.6667, 0.8333, 0.2235], ["Si", 0.5, 1.0, 0.2235], ["Si", 0.6667, 0.3333, 0.2235], ["Si", 0.8333, 0.6667, 0.2235], ["Si", 0.8333, 0.1667, 0.2235], ["C", 0.1667, 0.6667, 0.2375], ["C", 0.3333, 0.0, 0.2375], ["C", 0.1667, 0.1667, 0.2375], ["C", 0.3333, 0.5, 0.2375], ["C", 0.5, 0.8333, 0.2375], ["C", 0.5, 0.3333, 0.2375], ["C", 0.6667, 0.6667, 0.2375], ["C", 0.8333, 0.0, 0.2375], ["C", 0.6667, 0.1667, 0.2375], ["C", 0.8333, 0.5, 0.2375], ["C", 0.0, 0.8333, 0.2375], ["C", 0.0, 0.3333, 0.2375], ["H", 0.1667, 0.6667, 0.2613], ["H", 0.3333, 0.0, 0.2613], ["H", 0.1667, 0.1667, 0.2613], ["H", 0.3333, 0.5, 0.2613], ["H", 0.5, 0.8333, 0.2613], ["H", 0.5, 0.3333, 0.2613], ["H", 0.6667, 0.6667, 0.2613], ["H", 0.8333, 0.0, 0.2613], ["H", 0.6667, 0.1667, 0.2613], ["H", 0.8333, 0.5, 0.2613], ["H", 0.0, 0.8333, 0.2613], ["H", 0.0, 0.3333, 0.2613], ["O", 0.3654, 0.1705, 0.9096], ["Y", 0.7069, 0.8304, 0.7879], ["Nb", 0.7775, 0.3869, 0.8709], ["Y", 0.2061, 0.2071, 0.6778], ["O", 0.299, 0.5853, 0.7658], ["Y", 0.9386, 0.0275, 0.7313], ["O", 0.4869, 0.4656, 0.9631], ["O", 0.9674, 0.5013, 0.8935], ["O", 0.3292, 0.8914, 0.8111], ["O", 0.829, 0.9952, 0.8301], ["O", 0.8917, 0.8382, 0.7633], ["O", 0.9486, 0.0159, 0.8948], ["O", 0.4742, 0.7533, 0.8077], ["O", 0.8217, 0.1572, 0.6468], ["Y", 0.0502, 0.5055, 0.7581], ["O", 0.6702, 0.2505, 0.7916], ["O", 0.631, 0.8026, 0.6429], ["O", 0.6643, 0.3307, 0.6446], ["O", 0.0072, 0.9963, 0.6461], ["Y", 0.6966, 0.4786, 0.8071], ["O", 0.5263, 0.7447, 0.694], ["O", 0.3557, 0.4969, 0.8494], ["O", 0.8264, 0.6471, 0.9036], ["O", 0.1932, 0.7584, 0.7599], ["Nb", 0.3854, 0.8058, 0.776], ["O", 0.0982, 0.9835, 0.7004], ["Y", 0.9523, 0.3106, 0.6868], ["Y", 0.399, 0.5127, 0.8026], ["O", 0.8739, 0.5396, 0.8415], ["O", 0.1407, 0.1986, 0.8466], ["O", 0.9954, 0.0032, 0.9616], ["O", 0.4764, 0.9935, 0.9614], ["Nb", 0.9566, 0.8276, 0.6732], ["O", 0.8339, 0.1697, 0.9621], ["O", 0.0176, 0.5007, 0.9643], ["O", 0.8708, 0.362, 0.7296], ["Y", 0.284, 0.9871, 0.7258], ["Y", 0.5508, 0.7174, 0.8626], ["O", 0.148, 0.3523, 0.9042], ["O", 0.5453, 0.8251, 0.7526], ["O", 0.3643, 0.1941, 0.6461], ["Y", 0.8451, 0.2098, 0.8102], ["O", 0.2033, 0.7274, 0.8595], ["Nb", 0.9835, 0.0243, 0.854], ["Nb", 0.5478, 0.2787, 0.6803], ["O", 0.1666, 0.3244, 0.9643], ["O", 0.1575, 0.3342, 0.646], ["Y", 0.0002, 0.7192, 0.8736], ["O", 0.6697, 0.3365, 0.91], ["Y", 0.8627, 0.5091, 0.9375], ["Y", 0.1707, 0.5031, 0.871], ["Y", 0.4454, 0.5999, 0.7314], ["O", 0.1379, 0.8168, 0.6458], ["Y", 0.631, 0.9751, 0.6737], ["Y", 0.416, 0.127, 0.7969], ["Nb", 0.3669, 0.9158, 0.857], ["O", 0.668, 0.8306, 0.9627], ["Y", 0.6941, 0.1507, 0.7435], ["O", 0.9978, 0.6916, 0.6964], ["Nb", 0.1555, 0.6768, 0.6774], ["O", 0.3641, 0.6527, 0.8986], ["O", 0.1173, 0.8965, 0.9095], ["O", 0.3078, 0.833, 0.6952], ["O", 0.4563, 0.0085, 0.7589], ["O", 0.2126, 0.032, 0.7696], ["O", 0.3661, 0.0881, 0.8486], ["O", 0.5917, 0.1485, 0.6982], ["O", 0.3767, 0.2033, 0.7053], ["O", 0.3697, 0.4667, 0.6909], ["O", 0.8383, 0.6919, 0.6437], ["Nb", 0.4529, 0.6121, 0.6629], ["O", 0.3816, 0.9298, 0.904], ["O", 0.522, 0.5048, 0.642], ["O", 0.8125, 0.2465, 0.8581], ["O", 0.66, 0.816, 0.9027], ["O", 0.6452, 0.6505, 0.8229], ["O", 0.0157, 0.5106, 0.6473], ["O", 0.8964, 0.5884, 0.774], ["O", 0.8145, 0.0684, 0.7709], ["O", 0.8378, 0.6683, 0.9641], ["O", 0.0218, 0.8802, 0.8387], ["O", 0.792, 0.0773, 0.7085], ["O", 0.4778, 0.4415, 0.9068], ["Y", 0.3803, 0.3004, 0.8627], ["Y", 0.7965, 0.6197, 0.7335], ["O", 0.4416, 0.3382, 0.8081], ["O", 0.0783, 0.2368, 0.7112], ["O", 0.1412, 0.5361, 0.7033], ["O", 0.3177, 0.6625, 0.6448], ["Y", 0.9979, 0.1816, 0.9336], ["Nb", 0.2798, 0.9801, 0.9323], ["Nb", 0.508, 0.3255, 0.9337], ["O", 0.1786, 0.8483, 0.964], ["O", 0.0388, 0.3946, 0.7992], ["O", 0.6591, 0.349, 0.9644], ["O", 0.5997, 0.5854, 0.7614], ["Y", 0.8285, 0.8179, 0.9301], ["O", 0.4926, 0.9973, 0.6435], ["O", 0.5367, 0.9214, 0.8558], ["O", 0.6081, 0.3649, 0.8531], ["Y", 0.5101, 0.8449, 0.9308], ["Y", 0.0623, 0.8252, 0.7888], ["Y", 0.3234, 0.4932, 0.934], ["O", 0.3534, 0.6729, 0.9628], ["O", 0.3485, 0.1635, 0.963], ["O", 0.6492, 0.4462, 0.7017], ["O", 0.8187, 0.8023, 0.7012]]}, "definitions": "The barrier for holes is the channel's valence edge less the insulator's, and that for electrons is the insulator's conduction edge less the channel's. By our own rule, the glass's valence edge passes over one filled level for every 20 anions, which in oxides usually puts it 0.2 to 0.7 eV under the highest, and with nitrogen can put it further. Its conduction edge passes over up to as many empty levels that are spread over fewer than ten atoms.", "run_times": ["r²SCAN and HSE06 on the channel's crystal (8 atoms): 8 s on 16 vCPUs (Intel Xeon).", "melt, quench and vibrations of the glass with PET-MAD, 6 runs (101 atoms): 1,978 to 2,831 s each on 4 vCPUs (AMD EPYC).", "r²SCAN relaxation of the glass in the DFT code, 6 runs (101 atoms): 98 to 548 s each on 16 vCPUs (AMD EPYC, Intel Xeon).", "levels of the glass in the DFT code, once with HSE06 and twice with dielectric-dependent PBE0, 6 runs (101 atoms): 215 to 420 s each on 16 vCPUs (AMD EPYC, Intel Xeon).", "melt and quench of the insulator on the channel with PET-MAD, 10 runs (275 atoms): 1,303 to 2,645 s each on 16 vCPUs (AMD EPYC).", "r²SCAN relaxation of the stack in the DFT code, 10 runs (371 atoms): 199 to 334 s each on 16 vCPUs (AMD EPYC, Intel Xeon)."]}